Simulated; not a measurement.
{"formula": "C12H8Ca2O6", "space_group": "P2_1/c", "property": "surface energy and band edges", "of": {"face": "(0 1 1)", "terminations": ["HO (out of CHO), with H (out of CH) at 0.15 Å, Ca at 0.66 Å, O at 0.74 Å, HO at 0.92 Å, H at 1.05 Å and O at 1.49 Å beneath it as cut", "HO, with H at 0.13 Å, CH at 1.05 Å, C (out of CH) at 1.20 Å, C (out of CHO) at 1.28 Å and H2O at 1.45 Å beneath it as cut"]}, "method": {"name": "r²SCAN+rVV10 on a slab, with HSE06 for the band edges that are marked so", "program": "dft", "known_error": "In our tests on ten faces, ionisation energies were on average 0.4 eV off in HSE06 and 0.8 in r²SCAN, and up to 1.1 and 1.7 too low (MgO), and seven faces' affinities 0.3 and 0.4 eV off on average, and up to 0.9 and 1.2; the surface energy is untested."}, "notes": ["The band edges are the crystal's own, and leave out the face's states in the gap, which either side may hold.", "The cut isn't flat, but goes round some atoms.", "The cut breaks 8.3 Ca–O (2.32 to 2.90 Å) bonds per nm², for the two new faces together.", "The slab's two sides differ, so its energy and stress are their means, and any pair of numbers is in the order of the terminations.", "The slab is bare and stoichiometric. A learned potential (PET-OMat) chose its cut and starting positions, from which r²SCAN+rVV10 relaxed it, with its middle held. A reconstruction may have been missed.", "The remaining notes are on the crystal's structure and ground state.", "The gap in r²SCAN+rVV10 is typically 20 to 30% too narrow, by our tests."], "caution": "Some of these results are doubtful; see the notes after them.", "values": {"mean_surface_energy_J_per_m2": 0.41, "ionisation_energy_eV": [5.86, 6.12], "electron_affinity_eV": [3.05, 3.31], "ionisation_energy_hse06_eV": [6.18, 6.43], "electron_affinity_hse06_eV": [2.72, 2.97], "filled_surface_states_above_valence_top_eV": 0.34, "mean_tensile_surface_stress_averaged_over_directions_N_per_m": 0.0, "outer_atoms_move_out_from_slab_middle_A": [{"O": 0.15, "H": 0.96}, {"O": -0.83, "H": 0.03}]}, "structure": {"cell": {"a": 12.527, "b": 7.66, "c": 5.79, "beta": 95.12}, "sites": [["Ca", "4e", 0.0484, 0.1211, 0.2795], ["H", "4e", 0.1203, 0.725, 0.9843], ["H", "4e", 0.2465, 0.5963, 0.7153], ["H", "4e", 0.3733, 0.1429, 0.6287], ["H", "4e", 0.4294, 0.6559, 0.892], ["C", "4e", 0.1894, 0.0717, 0.8084], ["C", "4e", 0.2998, 0.0264, 0.9089], ["C", "4e", 0.3156, 0.5589, 0.6261], ["C", "4e", 0.3866, 0.0757, 0.7937], ["C", "4e", 0.4172, 0.5917, 0.7247], ["C", "4e", 0.4921, 0.0423, 0.8896], ["O", "4e", 0.0582, 0.6626, 0.9184], ["O", "4e", 0.1106, 0.027, 0.9192], ["O", "4e", 0.1784, 0.1581, 0.6227]], "relaxed_in": "r²SCAN+rVV10", "starting_structure": "a measured one from the Crystallography Open Database", "slab": {"atoms": 280, "thickness_A": 23.0, "surface_cell": {"a": 9.6, "b": 12.53, "gamma": 86.9}}}, "ground_state": {"method": "r²SCAN+rVV10", "program": "dft", "energy_above_hull_meV_per_atom": 125, "magnetic_order": "none"}, "notes_on_the_results": {"notes": ["Relaxing moves H atoms by up to 3.0 Å, so the values are of a face that has rearranged, and may no longer end as it was cut.", "Another cut of this face gives 0.46 J/m²."]}, "run_times": {"this_property": ["The learned potential PET-OMat, first guess at the structure, which DFT may not use (56 atoms): 19 s on 4 vCPUs (AMD EPYC).", "The learned potential PET-OMat, screening and relaxations of candidate slabs, 5 runs: from 9 s (at most 128 atoms) to 16 min (at most 200 atoms, 7 faces) on 16 vCPUs, summing to 46 min.", "r²SCAN+rVV10 relaxation in a fixed cell, 8 runs (cell with vacuum): from 92 s (168 atoms, 6 k-points, 7 steps) to 4.7 min (280 atoms, 4 k-points, 12 steps) on 16 vCPUs (Intel Xeon), summing to 23 min.", "r²SCAN+rVV10 single point, 16 runs: from 8 s (56 atoms, 32 k-points) to 4.0 min (280 atoms, 6 k-points, cell with vacuum) on 16 vCPUs, summing to 19 min.", "r²SCAN+rVV10 single point with band energies, 6 runs: from 6 s (56 atoms, 18 k-points, bands at 1 k-point) to 13 min (280 atoms, 6 k-points, bands at 14 k-points, cell with vacuum) on 16 vCPUs, summing to 25 min.", "HSE06 single point with band energies (56 atoms, 16 k-points, bands at 3 k-points): 39 s on 32 vCPUs (Intel Xeon).", "HSE06 single point, 4 runs (cell with vacuum): from 40 s (112 atoms, 2 k-points) to 3.0 min (168 atoms, 2 k-points) on 16 vCPUs, summing to 7.6 min.", "Together these used 32 vCPU-hours.", "These runs were for 4 cuts of its faces together."]}}